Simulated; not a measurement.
{"formula": "KNiGa2(PO4)3·2H2O", "space_group": "C2/c", "property": "relaxed structure and formation energy", "method": {"name": "r²SCAN+U (U = 2.4 eV on Ni)", "program": "dft", "known_error": "On oxides and halides with a U in our tests, it missed measured formation enthalpies by 0.03 eV per atom and volumes by 1% on average. Its competing phases and elements may have used one too. Put on one zero, their energies agreed within 0.13 meV per atom in nine of ten, but about one magnetic run in fifty ended in another state."}, "notes": ["The hull is built from a list of measured and predicted phases of these elements, in the same method. Most of those were relaxed by a learned potential and then loosely by DFT, which in a few left the potential's cell as it was.", "The energies of the metals with a U, and of O₂, F₂ and Cl₂, each have a shift that is fitted to measured formation enthalpies.", "A label such as H1 counts that element's sites, in the structure's order.", "Our list of phases has no other structure of this formula, so none was compared.", "In our tests on oxides of divalent Mn or Ni, the gap in r²SCAN with a U was mostly too narrow, by up to 1.8 eV.", "r²SCAN+U can choose the wrong magnetic order, or give one to a crystal that really has none."], "caution": "Some of these results are doubtful; see the notes after them.", "structure": {"cell": {"a": 13.237, "b": 10.138, "c": 8.839, "beta": 107.56}, "sites": [["K", "4e", 0, 0.1356, 0.25], ["Ni", "4e", 0, 0.7748, 0.25], ["Ga", "8f", 0.172, 0.4248, 0.5687], ["H", "8f", 0.1403, 0.2763, 0.0462], ["H", "8f", 0.1436, 0.128, 0.9975], ["P", "4e", 0, 0.5014, 0.25], ["P", "8f", 0.2095, 0.1265, 0.6806], ["O", "8f", 0.0576, 0.4086, 0.3852], ["O", "8f", 0.0737, 0.4007, 0.7004], ["O", "8f", 0.099, 0.1005, 0.6905], ["O", "8f", 0.0966, 0.2037, 0.9878], ["O", "8f", 0.2049, 0.4098, 0.1606], ["O", "8f", 0.2243, 0.0426, 0.5433], ["O", "8f", 0.2372, 0.2716, 0.6591]], "relaxed_in": "r²SCAN+U (U = 2.4 eV on Ni)", "before_relaxation": {"source": "a measured one from the Crystallography Open Database", "space_group": "C2/c", "cell": {"a": 13.21, "b": 10.173, "c": 8.813, "beta": 107.68}, "sites": [["K", "4e", 0, 0.1351, 0.25], ["Ni", "4e", 0, 0.7738, 0.25], ["Ga", "8f", 0.1725, 0.4244, 0.5692], ["H", "8f", 0.135, 0.264, 0.047], ["H", "8f", 0.136, 0.139, 0.981], ["P", "4e", 0, 0.5012, 0.25], ["P", "8f", 0.2087, 0.1264, 0.6794], ["O", "8f", 0.0585, 0.4089, 0.385], ["O", "8f", 0.0731, 0.4011, 0.6989], ["O", "8f", 0.0975, 0.1021, 0.688], ["O", "8f", 0.0983, 0.2049, 0.9861], ["O", "8f", 0.2065, 0.4114, 0.162], ["O", "8f", 0.2229, 0.0438, 0.5416], ["O", "8f", 0.2368, 0.2714, 0.6596]]}}, "values": {"formation_energy_eV_per_atom": -2.07, "energy_above_hull_meV_per_atom": 0, "band_gap_eV": 4.67, "gap_is_direct": false, "least_direct_gap_eV": 4.82, "density_g_per_cm3": 3.28, "volume_Å3_per_atom": 11.31, "magnetic_order": "ferromagnetic", "kind_of_order_is_decided_in_this_method": false, "net_moment_μB_per_formula_unit": 2.0, "dimensions_of_bonding": 3, "is_polar": false, "nearest_neighbours_Å": {"H–O": 0.98, "P–O": 1.51, "Ga–O": 1.84, "Ni–O": 2.0, "K–O": 2.85}, "neighbours": {"K": "10 O (6 at 2.85 to 3.04 and 4 at 3.43 to 3.46 Å) [2 more O at 3.73 Å]", "Ni": "6 O (2 at 2.00, 2 at 2.12 and 2 at 2.14 Å) [NiO₆ octahedron, angles 67 to 102°]", "Ga": "5 O at 1.84 to 2.00 Å [GaO₅ trigonal bipyramid]", "H1": "1 O at 0.98 Å, facing 1 O at 1.75 Å (O–H···O 173°)", "H2": "1 O at 0.98 Å, facing 1 O at 2.01 Å (O–H···O 169°)", "P1 and P2": "4 O at 1.51 to 1.56 Å", "O1": "1 P at 1.53 Å, 1 Ga at 1.86 Å (P–O–Ga 135°) and 1 K at 3.02 Å", "O2": "1 P at 1.55 Å, 1 Ga at 2.00 Å and 1 Ni at 2.14 Å", "O3": "1 P at 1.51 Å, 1 Ni at 2.00 Å (P–O–Ni 129°) and 1 K at 2.85 Å", "O4": "2 H at 0.98 Å (107° apart), 1 Ni at 2.12 Å and 1 K at 3.04 Å", "O5": "1 P at 1.56 Å and 1 Ga at 1.86 Å (P–O–Ga 128°)", "O6 and O7": "1 P at 1.54 Å, 1 Ga at 1.84 to 1.95 Å (P–O–Ga 126 to 140°) and 1 K at 3.43 to 3.46 Å"}, "shortest_distances_of_other_pairs_Å": {"K–Ni": 3.66, "K–P": 3.71, "Ni–Ga": 3.75}, "lowest_mixture_of_other_formulas": [{"formula": "KGaP2O7", "space_group": "P2_1/c", "share_of_atoms": 0.44, "formation_energy_eV_per_atom": -2.506, "structure_is_from": "the Materials Project"}, {"formula": "Ni3(PO4)2·4H2O", "space_group": "P2_1/c", "share_of_atoms": 0.333, "formation_energy_eV_per_atom": -1.588, "structure_is_by_analogy": true}, {"formula": "GaPO4·H2O", "space_group": "C2/c", "share_of_atoms": 0.12, "formation_energy_eV_per_atom": -1.987, "structure_is_by_analogy": true}, {"formula": "GaO(OH)", "space_group": "Pnma", "share_of_atoms": 0.107, "formation_energy_eV_per_atom": -1.797, "structure_is_from": "the Materials Project"}], "energy_above_that_mixture_meV_per_atom": -8}, "measured": ["Measured at 150 K: a = 13.210 Å, b = 10.173 Å, c = 8.813 Å and β = 107.68° (Chippindale et al., Acta Crystallographica E, 2009; COD 2221661). The relaxed volume is 0.2% larger. In the measured cell, the relaxed fractional coordinates put every atom but H within 0.04 Å of its measured place, and every H within 0.19 Å. A measured place of H is often rough, above all where it was found with X-rays, which hardly see H and put it too near the atom that it is bonded to.", "Measured on KNiGa2(PO4)3(H2O)2 (monoclinic): density 3.286 g/cm³ (150 K, calculated from X-ray cell).", "Measured: volume 11.28 Å³/atom (150 K, diffraction)."], "notes_on_the_results": {"notes": ["DFT reaches this structure both by itself and after a learned potential has taken the relaxation's first steps. No distortion of lower symmetry was looked for, except any that an order of spins or orbitals brings, so the crystal may be unstable against one.", "The lowest orders that were compared lie within 1 meV per magnetic atom of each other, so in this method the crystal would order only below about 10 K, if at all, unless other pairs of spins couple more strongly.", "Through its 6 O, Ni shares an edge with 1 P, and corners with 2 Ga and 2 P. Through its 5 O, Ga shares corners with 1 Ni and 5 P. Through its 4 O, P1 shares an edge with 1 Ni, and corners with 4 Ga. Through its 4 O, P2 shares corners with 1 Ni and 3 Ga. That count leaves out K.", "The formation energy is relative to bcc K, Ni's fitted energy, α-Ga, H₂ molecules, black P (measured enthalpies usually start from red P or else from white P, which lies higher) and O₂'s fitted energy.", "The relaxed crystal is itself among the listed phases, one from the Materials Project, and the Materials Project or the COD lists a sample in its space group.", "The magnetic order is undecided, since the lowest states are too close to rank with confidence.", "The gap depends on the order: in r²SCAN+U and on the same k-points, another state, with opposed spins and no net moment, has a gap that is 0.06 eV wider.", "Occupations of the d shells' natural orbitals, out of 1 for each spin, with U = 2.4 eV on Ni: Ni, majority 1.00 × 4, 0.99 and minority 1.00 × 3, 0.12, 0.11.", "The band gap runs from the top of the valence bands at Γ in the majority spin to the bottom of the conduction bands at the zone-boundary point k = (0.5, 0.5, −0.5) in the other. The least direct gap within one spin lies at the zone-boundary point k = (1, 0, 0). Here k is in the reciprocal axes of the conventional cell."]}, "run_times": {"relaxation_and_ground_state": ["The learned potential PET-OMat, first guess at the structure, which DFT may not use (50 atoms): 18 s on 4 vCPUs (Intel Xeon).", "r²SCAN+U single point, 18 runs: from 11 s (50 atoms, 18 k-points, light settings) to 51 s (50 atoms, 84 k-points, spin-polarised) on 16 vCPUs (AMD EPYC), summing to 7.5 min.", "r²SCAN+U relaxation, 2 runs (50 atoms, spin-polarised): 29 s (18 k-points, 6 steps) and 35 s (12 k-points, 8 steps) on 16 vCPUs (AMD EPYC).", "r²SCAN+U single point with band energies, 2 runs (50 atoms, 84 k-points, spin-polarised): 73 s (bands at 61 k-points) and 77 s (bands at 41 k-points) on 16 vCPUs (AMD EPYC).", "Together these used 3.0 vCPU-hours."]}}